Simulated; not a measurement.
{"material": "amorphous SiO₂/largely crystalline HfO₂ with an oxide layer of 75% Sn and 25% W", "family": "dipole layers between amorphous silica and largely crystalline hafnia", "design": {"dopant": "Sn", "codopant": "W", "share": 25}, "added_cations_1e14_per_cm2": {"Sn": 5.44, "W": 1.81}, "method": "Learned potentials made this structure. NEP89 quenched the two films, and PET-MAD relaxed them, and then, with every mass set to 25 u, melted the middle of the stack at 5000 K, held it at 3200 K for 4.5 ps, cooled it to 1400 K in 9 ps and then to 100 K, and relaxed it. r²SCAN at 500 eV (PAW, Γ point, dipole correction) then relaxed it for up to 12 steps, towards 0.12 eV/Å. Atoms tagged 0 stayed where the potentials put them, and those tagged 2 moved as one body. The undoped stacks' and crystalline oxides' values were calculated beforehand in the DFT code, with the same PAW files. A threshold shift is the vacuum step of a blank, which is the same stack with a layer of HfO₂, less this stack's.", "check_against_measurements": "This method missed its check: for six elements, differences between mean shifts were 0.32 V off, where 0.25 was allowed and predicting no change gives 0.44. That supports a large change's direction, and not its size. The other quantities are unchecked. No measured shift was compared for Sn. No measured shift was compared for W.", "limits": "There is no silicon channel, gate metal or fixed charge, and the layer was put at the interface by hand. The potentials have no explicit long-range electrostatics. PET-MAD's energies favour large dipoles more than r²SCAN's do, so it probably exaggerates differences between layers. The slab's free faces can set its gap. The melt's height is fixed by an assumed volume for each oxide, which the added thickness mostly repeats.", "note": "This is one small glass. Its step scatters from glass to glass by 0.6 to 1.2 V, depending on the layer, so only the mean of many is a prediction. A state's shares are as the DFT code divides it among the atoms, and another division would give other shares.", "zero_of_the_shifts": "The blank only adds HfO₂ to HfO₂, which should shift nothing, yet its vacuum step lies 0.26 ± 0.05 V from that of the stack with no layer, for an unknown cause. So the zero of these shifts is unsure by about that much, and those from the blank were mostly more negative than the measured ones. This layer's mean shift is negative from the blank and positive from the stack with no layer, so the calculation doesn't show which way it moves a threshold.", "threshold_shift_of_all_cells_V": {"mean": -0.111, "standard_error": 0.076, "cells": 116, "mean_from_the_stack_with_no_layer": 0.153}, "left_out_of_the_mean_because": "the gap was under 0.2 eV", "r2SCAN": {"vacuum_step_hafnia_less_silica_eV": -1.39, "slab_gap_eV": 0.019, "highest_filled_state_shares": {"O": 0.81, "Si": 0.03, "Hf": 0.0, "Sn": 0.16, "W": 0.0}, "lowest_empty_state_shares": {"O": 0.73, "Si": 0.03, "Hf": 0.0, "Sn": 0.24, "W": 0.0}, "threshold_shift_V": -0.071, "largest_force_left_eV_per_angstrom": 0.105, "dopants": {"Sn": {"effective_coordination_number": 4.24, "oxygen_bond_angstrom": 2.004, "share_of_its_oxygens_on_Si": 0.33, "share_of_its_oxygens_on_Hf": 0.54}, "W": {"effective_coordination_number": 4.79, "oxygen_bond_angstrom": 1.858, "share_of_its_oxygens_on_Si": 0.0, "share_of_its_oxygens_on_Hf": 0.7}}, "Si_O_Si_bridges": 43, "oxygens_on_one_Si": 10, "O_O_bonds": 0}, "structure_from_the_learned_potentials": {"cell_angstrom": [10.5, 10.5, 30.0], "elements": "O Si O O O O O O O O O O O Si Si Si O O Si Si O O O O Si Si O Si Si O Si O Si O O O O Si O Si Si O O O Si O O O O O Si O O O O O O O Si O Si O Si O O Si Si Si Si O O O Hf O O Hf Hf O O O O O O O O O O O O Hf O O O Hf O Hf O O O O O O Hf O Hf O O Hf Hf Hf O O Hf O O O Hf Hf O O O O Hf O Hf Hf O Hf O Hf O Hf O O Hf Hf O O O Hf O O O Hf O Sn O Sn O O O O O O Sn O W Sn O O O Sn Sn O O O O W O O", "tags": "01100111000100001100110111110001100100111000001010010110000111100011001111121122222111212221111211212221112211212222112211212122112221122211121211111111111111111111111111", "positions_angstrom": [[9.02, 7.674, 6.264], [8.845, 8.909, 12.085], [1.4, 3.718, 8.094], [6.569, 7.898, 8.873], [5.704, 0.952, 7.915], [1.753, 8.98, 12.971], [6.815, 6.424, 12.975], [2.858, 1.864, 9.486], [7.184, 9.766, 6.326], [5.627, 4.313, 5.698], [6.888, 3.154, 7.582], [1.24, 1.045, 13.043], [9.786, 10.264, 6.223], [10.114, 6.482, 6.602], [3.222, 9.884, 6.544], [6.782, 3.162, 5.954], [1.185, 6.17, 11.248], [2.438, 4.671, 13.047], [4.653, 4.762, 6.963], [9.652, 3.538, 6.238], [5.786, 5.971, 10.638], [3.451, 7.296, 10.746], [3.261, 10.345, 8.096], [6.131, 2.681, 9.923], [6.164, 5.274, 12.057], [2.393, 6.29, 10.074], [1.841, 10.21, 10.602], [1.03, 5.331, 12.665], [9.175, 4.836, 8.86], [6.327, 1.685, 5.463], [5.993, 0.391, 6.391], [6.942, 10.153, 10.193], [1.141, 10.258, 12.08], [0.166, 2.249, 6.097], [3.303, 5.57, 6.539], [10.408, 4.113, 12.638], [5.41, 5.811, 7.929], [2.508, 6.942, 6.956], [4.901, 9.702, 11.9], [7.143, 2.58, 11.211], [7.682, 8.882, 9.516], [2.224, 7.022, 8.548], [3.272, 8.268, 6.463], [9.987, 6.098, 8.194], [8.67, 9.215, 6.754], [1.891, 0.118, 5.922], [8.506, 8.133, 10.71], [4.352, 3.371, 7.8], [6.472, 1.405, 12.093], [10.084, 5.055, 5.791], [0.534, 0.724, 6.626], [0.9, 2.763, 10.627], [1.067, 7.062, 6.244], [1.29, 0.237, 18.508], [8.774, 2.306, 11.125], [8.748, 9.251, 8.376], [8.274, 3.358, 5.382], [9.363, 3.619, 7.821], [5.638, 2.512, 8.388], [2.801, 4.681, 9.935], [6.353, 10.329, 11.726], [3.561, 2.441, 13.796], [10.037, 3.354, 11.236], [4.597, 10.316, 5.823], [0.81, 0.624, 8.255], [6.348, 6.304, 9.129], [2.007, 3.271, 9.492], [3.74, 4.059, 13.764], [2.168, 0.381, 9.145], [7.698, 5.417, 9.124], [7.494, 9.585, 12.646], [9.679, 4.609, 10.323], [7.845, 6.308, 17.913], [1.243, 3.395, 15.601], [7.238, 8.973, 20.948], [1.98, 0.794, 24.185], [0.296, 1.907, 19.438], [0.242, 3.802, 20.824], [3.728, 7.193, 24.617], [3.728, 10.0, 24.558], [7.227, 10.002, 24.565], [7.23, 1.943, 24.616], [3.729, 4.75, 24.563], [2.798, 8.437, 18.481], [6.832, 5.401, 19.399], [3.731, 8.906, 21.038], [8.969, 4.797, 22.609], [8.856, 2.5, 19.655], [8.978, 7.518, 22.802], [8.978, 0.796, 24.188], [5.477, 10.045, 22.604], [7.185, 2.809, 17.466], [9.149, 4.638, 18.263], [1.995, 9.861, 20.416], [0.328, 8.765, 20.9], [1.979, 6.045, 24.19], [1.347, 6.304, 19.424], [4.706, 3.801, 18.462], [8.968, 10.046, 22.603], [3.983, 4.504, 15.308], [7.227, 4.753, 24.571], [5.478, 4.797, 22.608], [5.48, 0.795, 24.189], [4.046, 5.946, 20.205], [5.384, 9.998, 20.451], [3.278, 1.934, 16.632], [3.729, 1.941, 24.615], [0.23, 3.381, 23.09], [6.479, 9.07, 16.964], [2.055, 4.747, 20.423], [1.976, 4.792, 22.607], [8.972, 6.604, 19.934], [3.731, 8.631, 23.086], [1.98, 2.266, 22.798], [5.479, 7.518, 22.804], [1.976, 10.041, 22.602], [10.189, 10.204, 17.111], [8.727, 4.604, 20.348], [0.227, 10.0, 24.555], [0.23, 7.193, 24.615], [8.106, 8.289, 18.129], [3.731, 0.398, 19.449], [0.23, 8.63, 23.085], [4.734, 9.898, 16.638], [7.229, 3.386, 23.092], [8.988, 8.641, 20.005], [7.23, 7.194, 24.618], [3.73, 3.382, 23.089], [5.95, 6.94, 17.312], [3.166, 0.149, 17.5], [0.231, 1.942, 24.614], [8.978, 6.047, 24.193], [5.481, 2.268, 22.803], [3.114, 5.981, 17.558], [3.378, 3.913, 17.074], [5.48, 6.046, 24.193], [8.979, 2.27, 22.801], [0.228, 4.751, 24.56], [5.528, 8.759, 18.957], [5.347, 4.329, 20.278], [0.534, 5.807, 16.846], [1.979, 7.515, 22.8], [6.5, 0.928, 19.401], [7.228, 8.635, 23.089], [8.355, 5.965, 15.964], [10.49, 3.876, 17.029], [0.155, 8.377, 18.107], [7.868, 7.084, 14.457], [9.348, 0.089, 19.114], [9.808, 9.028, 15.542], [6.794, 8.504, 15.165], [1.544, 3.522, 18.535], [1.463, 0.182, 15.963], [9.306, 7.85, 13.25], [0.656, 8.126, 14.43], [1.089, 1.054, 20.895], [1.438, 7.132, 17.681], [3.98, 8.001, 12.562], [7.925, 0.169, 17.001], [9.898, 1.905, 17.34], [10.063, 9.932, 11.869], [4.413, 7.13, 18.639], [2.017, 1.709, 14.765], [7.176, 4.034, 11.903], [3.581, 3.494, 20.959], [0.667, 6.25, 13.942], [7.113, 3.581, 21.047], [7.846, 1.512, 18.356], [4.91, 4.636, 12.824], [1.863, 7.918, 16.041]]}, "structure_after_r2SCAN": {"cell_angstrom": [10.5, 10.5, 30.0], "elements": "O Si O O O O O O O O O O O Si Si Si O O Si Si O O O O Si Si O Si Si O Si O Si O O O O Si O Si Si O O O Si O O O O O Si O O O O O O O Si O Si O Si O O Si Si Si Si O O O Hf O O Hf Hf O O O O O O O O O O O O Hf O O O Hf O Hf O O O O O O Hf O Hf O O Hf Hf Hf O O Hf O O O Hf Hf O O O O Hf O Hf Hf O Hf O Hf O Hf O O Hf Hf O O O Hf O O O Hf O Sn O Sn O O O O O O Sn O W Sn O O O Sn Sn O O O O W O O", "tags": "01100111000100001100110111110001100100111000001010010110000111100011001111121122222111212221111211212221112211212222112211212122112221122211121211111111111111111111111111", "positions_angstrom": [[9.02, 7.674, 6.264], [8.892, 8.774, 12.047], [1.357, 3.77, 8.148], [6.569, 7.898, 8.873], [5.704, 0.952, 7.915], [1.922, 8.955, 12.926], [6.576, 6.41, 12.971], [2.857, 1.859, 9.486], [7.184, 9.766, 6.326], [5.627, 4.313, 5.698], [6.888, 3.154, 7.582], [1.179, 1.0, 12.962], [9.786, 10.264, 6.223], [10.114, 6.482, 6.602], [3.222, 9.884, 6.544], [6.782, 3.162, 5.954], [1.178, 6.151, 11.177], [2.476, 4.582, 12.84], [4.653, 4.762, 6.963], [9.652, 3.538, 6.238], [5.741, 5.955, 10.598], [3.438, 7.312, 10.7], [3.261, 10.345, 8.096], [6.135, 2.659, 9.928], [6.136, 5.209, 11.985], [2.373, 6.262, 10.034], [1.903, 10.158, 10.574], [1.066, 5.287, 12.595], [9.175, 4.836, 8.86], [6.327, 1.685, 5.463], [5.993, 0.391, 6.391], [6.935, 10.134, 10.207], [1.194, 10.203, 12.037], [0.166, 2.249, 6.097], [3.303, 5.57, 6.539], [10.406, 4.11, 12.616], [5.41, 5.811, 7.929], [2.508, 6.942, 6.956], [4.972, 9.704, 12.006], [7.168, 2.578, 11.198], [7.679, 8.875, 9.503], [2.224, 7.022, 8.548], [3.272, 8.268, 6.463], [9.987, 6.098, 8.194], [8.67, 9.215, 6.754], [1.891, 0.118, 5.922], [8.488, 8.07, 10.661], [4.352, 3.371, 7.8], [6.52, 1.403, 12.112], [10.084, 5.055, 5.791], [0.534, 0.724, 6.626], [0.903, 2.752, 10.626], [1.067, 7.062, 6.244], [1.222, 0.224, 18.292], [8.793, 2.263, 11.112], [8.748, 9.251, 8.376], [8.274, 3.358, 5.382], [9.363, 3.619, 7.821], [5.638, 2.512, 8.388], [2.829, 4.671, 9.891], [6.447, 10.326, 11.763], [3.519, 2.308, 13.601], [10.03, 3.332, 11.233], [4.597, 10.316, 5.823], [0.81, 0.624, 8.255], [6.348, 6.304, 9.129], [2.013, 3.256, 9.517], [3.744, 3.913, 13.583], [2.168, 0.381, 9.145], [7.698, 5.417, 9.124], [7.609, 9.57, 12.622], [9.686, 4.58, 10.31], [7.811, 6.313, 17.732], [1.215, 3.404, 15.395], [7.168, 8.954, 20.706], [1.93, 0.78, 23.941], [0.239, 1.898, 19.219], [0.19, 3.786, 20.582], [3.679, 7.179, 24.373], [3.679, 9.986, 24.314], [7.178, 9.988, 24.321], [7.181, 1.929, 24.372], [3.68, 4.736, 24.319], [2.763, 8.422, 18.285], [6.78, 5.385, 19.172], [3.688, 8.899, 20.798], [8.92, 4.783, 22.365], [8.783, 2.488, 19.4], [8.928, 7.504, 22.558], [8.929, 0.782, 23.944], [5.428, 10.031, 22.36], [7.133, 2.82, 17.203], [9.132, 4.651, 18.058], [1.935, 9.852, 20.196], [0.284, 8.741, 20.66], [1.93, 6.031, 23.946], [1.318, 6.31, 19.214], [4.677, 3.748, 18.248], [8.918, 10.032, 22.36], [4.004, 4.402, 15.099], [7.177, 4.738, 24.327], [5.428, 4.782, 22.364], [5.431, 0.781, 23.945], [4.001, 5.924, 19.954], [5.341, 9.981, 20.222], [3.199, 1.891, 16.444], [3.679, 1.927, 24.371], [0.18, 3.367, 22.846], [6.427, 9.108, 16.779], [2.023, 4.722, 20.21], [1.927, 4.778, 22.363], [8.902, 6.604, 19.705], [3.681, 8.616, 22.843], [1.93, 2.252, 22.554], [5.43, 7.504, 22.56], [1.927, 10.027, 22.358], [10.113, 10.202, 16.9], [8.678, 4.59, 20.132], [0.177, 9.986, 24.311], [0.18, 7.179, 24.371], [8.065, 8.3, 17.907], [3.676, 0.38, 19.212], [0.18, 8.616, 22.842], [4.673, 9.88, 16.387], [7.18, 3.372, 22.848], [8.929, 8.647, 19.79], [7.181, 7.18, 24.374], [3.68, 3.368, 22.845], [5.927, 6.936, 17.063], [3.107, 0.07, 17.301], [0.181, 1.927, 24.37], [8.928, 6.033, 23.949], [5.432, 2.254, 22.56], [3.088, 5.949, 17.328], [3.346, 3.891, 16.888], [5.43, 6.032, 23.95], [8.93, 2.256, 22.558], [0.178, 4.737, 24.317], [5.471, 8.737, 18.716], [5.311, 4.314, 20.056], [0.514, 5.82, 16.628], [1.929, 7.501, 22.556], [6.438, 0.877, 19.083], [7.179, 8.621, 22.846], [8.346, 5.899, 15.788], [10.457, 3.886, 16.822], [0.108, 8.37, 17.865], [7.786, 7.054, 14.362], [9.281, 0.076, 18.877], [9.744, 8.989, 15.322], [6.728, 8.519, 14.971], [1.518, 3.53, 18.311], [1.385, 0.123, 15.753], [9.286, 7.63, 13.138], [0.685, 8.091, 14.368], [0.982, 1.034, 20.678], [1.397, 7.123, 17.521], [3.944, 8.065, 12.454], [7.906, 0.176, 16.731], [9.856, 1.912, 17.108], [10.164, 9.723, 11.851], [4.387, 7.101, 18.388], [1.993, 1.688, 14.67], [7.264, 4.065, 11.832], [3.529, 3.478, 20.723], [0.851, 6.243, 13.858], [7.068, 3.552, 20.804], [7.801, 1.524, 18.089], [4.918, 4.387, 12.6], [1.945, 7.94, 15.887]]}, "run_times": ["melt and quench of 2 cells with the learned potential PET-MAD, 64 runs (170 atoms): 2,104 to 5,144 s each on 4 vCPUs (AMD EPYC, Intel Xeon).", "r²SCAN relaxation, 128 runs (170 atoms): 124 to 938 s each on 16 vCPUs (AMD EPYC, Intel Xeon).", "HSE06 single point, 3 runs (170 atoms): 432 to 1,078 s each on 16 vCPUs (AMD EPYC, Intel Xeon)."]}